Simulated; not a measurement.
{"formula": "La5MgGa4", "space_group": "P4/mmm", "property": "relaxed structure and formation energy", "method": {"name": "r²SCAN", "program": "dft", "known_error": "On alloys and other crystals with few anions or none in our tests, it missed measured formation enthalpies by 0.05 eV per atom and volumes by 1.5% on average. Its competing phases and elements may have used any of our builds. Put on one zero, their energies agreed within 0.13 meV per atom in nine of ten, but about one magnetic run in fifty ended in another state."}, "notes": ["A learned potential took the relaxation's first steps, and DFT finished it. No distortion of lower symmetry was looked for, except any that an order of spins or orbitals brings, so the crystal may be unstable against one.", "The hull is built from a list of measured and predicted phases of these elements, in the same method. Most of those were relaxed by a learned potential and then loosely by DFT, which in a few left the potential's cell as it was.", "The states at the Fermi level are averaged over about 0.1 eV.", "A label such as La1 counts that element's sites, in the structure's order.", "The formation energy is relative to double hcp La, hcp Mg and α-Ga.", "Our list of phases has no other structure of this formula, so none was compared."], "values": {"formation_energy_eV_per_atom": -0.52, "energy_above_hull_meV_per_atom": 74, "cohesive_energy_eV_per_atom": 3.79, "band_gap_eV": 0.0, "states_at_fermi_level_per_eV_per_atom": 0.66, "unenhanced_sommerfeld_coefficient_mJ_per_K2_per_mol_of_atoms": 1.55, "density_g_per_cm3": 5.97, "volume_Å3_per_atom": 27.77, "magnetic_order": "none", "dimensions_of_bonding": 3, "is_polar": false, "nearest_neighbours_Å": {"La–Ga": 3.21, "La–Mg": 3.47}, "neighbours": {"La1": "8 Ga at 3.27 Å and 6 La (2 at 3.76 and 4 at 3.78 Å)", "La2": "8 Ga (4 at 3.27 and 4 at 3.31 Å) and 6 La (1 at 3.73, 1 at 3.76 and 4 at 3.78 Å)", "La3": "4 Ga at 3.21 Å, 4 Mg at 3.47 Å and 5 La (1 at 3.73 and 4 at 3.78 Å)", "Mg": "8 La at 3.47 Å", "Ga1": "8 La at 3.27 Å", "Ga2": "8 La (4 at 3.21 and 4 at 3.31 Å)"}, "shortest_distances_of_other_pairs_Å": {"Ga–Ga": 3.76, "Mg–Mg": 3.78, "Mg–Ga": 3.99}, "lowest_mixture_of_other_formulas": [{"formula": "La5Ga3", "space_group": "P4/ncc", "share_of_atoms": 0.4, "formation_energy_eV_per_atom": -0.557, "structure_is_from": "the Materials Project"}, {"formula": "LaGa", "space_group": "Cmcm", "share_of_atoms": 0.3, "formation_energy_eV_per_atom": -0.69, "structure_is_from": "the Materials Project"}, {"formula": "LaMgGa", "space_group": "P-62m", "share_of_atoms": 0.3, "formation_energy_eV_per_atom": -0.548, "structure_is_from": "the Materials Project"}], "energy_above_that_mixture_meV_per_atom": 74}, "structure": {"cell": {"a": 3.782, "c": 19.418}, "sites": [["La", "1a", 0, 0, 0], ["La", "2g", 0, 0, 0.1937], ["La", "2g", 0, 0, 0.3859], ["Mg", "1d", 0.5, 0.5, 0.5], ["Ga", "2h", 0.5, 0.5, 0.0968], ["Ga", "2h", 0.5, 0.5, 0.2944]], "relaxed_in": "r²SCAN", "before_relaxation": {"source": "a calculated one from the Alexandria database", "space_group": "P4/mmm", "cell": {"a": 3.769, "c": 19.463}, "sites": [["La", "1a", 0, 0, 0], ["La", "2g", 0, 0, 0.1942], ["La", "2g", 0, 0, 0.3866], ["Mg", "1d", 0.5, 0.5, 0.5], ["Ga", "2h", 0.5, 0.5, 0.0972], ["Ga", "2h", 0.5, 0.5, 0.2947]]}}, "notes_on_the_results": {"notes": ["No lower state came from starting with parallel spins. The first, coarse run had moments, which died in the relaxation."]}, "run_times": {"relaxation_and_ground_state": ["The learned potential PET-MAD, first guess at the structure, which DFT may not use (10 atoms): 11 s on 4 vCPUs (AMD EPYC).", "r²SCAN single point, 5 runs (10 atoms): from 11 s (128 k-points, light settings) to 46 s (128 k-points, spin-polarised, light settings) on 4 vCPUs (AMD EPYC), summing to 2.0 min.", "r²SCAN relaxation, 2 runs (10 atoms, 128 k-points, spin-polarised, 7 steps): 29 to 35 s each on 16 vCPUs (AMD EPYC).", "r²SCAN single point with band energies (10 atoms, 162 k-points, bands at 111 k-points): 14 s on 16 vCPUs (AMD EPYC).", "Together these used 30 vCPU-minutes."]}}